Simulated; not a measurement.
{"formula": "Tl3Mg2SbS6", "space_group": "C2/m", "property": "relaxed structure and formation energy", "method": {"name": "r²SCAN", "program": "our DFT code", "known_error": "On compounds other than oxides and halides in our tests, it missed measured formation enthalpies by 0.06 eV per atom and volumes by 1.6% on average. Its competing phases and elements may have used any of our builds. Put on one zero, their energies agreed within 0.13 meV per atom in nine of ten, but about one magnetic run in fifty ended in another state."}, "notes": ["A learned potential took the relaxation's first steps, and DFT finished it. No distortion of lower symmetry was looked for, except any that an order of spins or orbitals brings, so the crystal may be unstable against one.", "The values with spin–orbit coupling rest on a further run, with no atom moved. All the others leave it out. In our tests on six compounds, our DFT code and VASP differed by 0.01 eV per atom on average in the coupling's effect on the formation energy.", "The hull is built from a list of measured and predicted phases of these elements, in the same method. Most of those were relaxed by a learned potential and then loosely by DFT, which in a few left the potential's cell as it was.", "Without spin–orbit coupling, which lowers free atoms of Tl, Pb, Bi and Po, the cohesive energy is too high.", "A label such as Tl1 counts that element's sites, in the structure's order.", "Our list of phases has no other structure of this formula, so none was compared."], "caution": "Some of these results are doubtful; see the notes after them.", "values": {"formation_energy_eV_per_atom": -0.785, "energy_above_hull_meV_per_atom": 38, "cohesive_energy_eV_per_atom": 3.28, "band_gap_eV": 0.19, "gap_is_direct": false, "least_direct_gap_eV": 0.28, "density_g_per_cm3": 5.8, "volume_Å3_per_atom": 23.26, "magnetic_order": "none", "formation_energy_with_spin_orbit_eV_per_atom": -0.747, "band_gap_with_spin_orbit_eV": 0.16, "least_direct_gap_with_spin_orbit_eV": 0.25, "dimensions_of_bonding": 3, "is_polar": false, "nearest_neighbours_Å": {"Sb–S": 2.52, "Mg–S": 2.62, "Tl–S": 3.17}, "neighbours": {"Tl1": "6 S (4 at 3.18 and 2 at 3.20 Å) and 6 Tl (2 at 3.73 and 4 at 3.84 Å)", "Tl2": "6 S (2 at 3.17, 2 at 3.18 and 2 at 3.23 Å) and 6 Tl at 3.73 to 3.94 Å", "Mg": "6 S (2 at 2.62, 2 at 2.64 and 2 at 2.67 Å) [MgS₆ octahedron, angles 83 to 95°]", "Sb": "6 S (4 at 2.52 and 2 at 2.56 Å) [SbS₆ octahedron]", "S1": "1 Sb at 2.56 Å, 2 Mg at 2.67 Å and 3 Tl (2 at 3.17 and 1 at 3.20 Å)", "S2": "1 Sb at 2.52 Å, 2 Mg at 2.62 and 2.64 Å and 3 Tl (2 at 3.18 and 1 at 3.23 Å)"}, "shortest_distances_of_other_pairs_Å": {"Mg–Mg": 3.8, "Mg–Sb": 3.8}, "lowest_mixture_of_other_formulas": [{"formula": "Tl3SbS4", "space_group": "P-1", "share_of_atoms": 0.667, "formation_energy_eV_per_atom": -0.396, "structure_is_from": "the Materials Project"}, {"formula": "MgS", "space_group": "Fm-3m", "share_of_atoms": 0.333, "formation_energy_eV_per_atom": -1.677, "structure_is_from": "the Materials Project"}], "energy_above_that_mixture_meV_per_atom": 38}, "structure": {"cell": {"a": 6.595, "b": 11.396, "c": 7.736, "beta": 106.19}, "sites": [["Tl", "2a", 0, 0, 0], ["Tl", "4g", 0, 0.3273, 0], ["Mg", "4h", 0, 0.1666, 0.5], ["Sb", "2d", 0, 0.5, 0.5], ["S", "4i", 0.2439, 0, 0.6951], ["S", "8j", 0.223, 0.3402, 0.6848]], "relaxed_in": "r²SCAN", "before_relaxation": {"source": "a calculated one from the Alexandria database", "space_group": "C2/m", "cell": {"a": 6.655, "b": 11.504, "c": 7.724, "beta": 106.37}, "sites": [["Tl", "2a", 0, 0, 0], ["Tl", "4g", 0, 0.3269, 0], ["Mg", "4h", 0, 0.1663, 0.5], ["Sb", "2d", 0, 0.5, 0.5], ["S", "4i", 0.2427, 0, 0.6963], ["S", "8j", 0.2241, 0.3394, 0.6858]]}}, "notes_on_the_results": {"notes": ["With a gap as narrow as this crystal's, r²SCAN can put the wrong valley lowest, as it does in Ge.", "Through its 6 S, each Tl shares edges with 6 Tl, 4 Mg and 2 Sb, and corners with 4 Mg and 2 Sb. Through its 6 S, Mg shares edges with 6 Tl, 3 Mg and 3 Sb, and corners with 6 Tl. Through its 6 S, Sb shares edges with 6 Tl and 6 Mg, and corners with 6 Tl.", "The formation energy is relative to hcp Tl, hcp Mg, rhombohedral Sb and orthorhombic S₈.", "No moments survive from a start with parallel spins.", "The band gap is indirect, from the zone-boundary point k = (0, 0, 0.5) to the zone-boundary point k = (0, 1, 0.5). The least direct gap lies at the zone-boundary point k = (0, 0, 0.5). Here k is in the reciprocal axes of the conventional cell.", "Spin–orbit coupling changes the gap by at most a third, and on average narrows the direct gaps by under a third of the least one, so the bands are taken not to be inverted by it.", "In r²SCAN, a gap as narrow as this crystal's is often half the real one, or less."]}, "run_times": {"relaxation_and_ground_state": ["The learned potential PET-MAD, first guess at the structure, which DFT may not use (12 atoms): 11 s on 4 vCPUs (Intel Xeon).", "Our DFT code, r²SCAN single point, 2 runs (12 atoms): 13 s (48 k-points) and 20 s (32 k-points, spin-polarised) on 4 vCPUs (Intel Xeon).", "Our DFT code, r²SCAN relaxation, 2 runs (12 atoms): 10 s (63 k-points, 6 steps) and 16 s (180 k-points, 2 steps) on 16 vCPUs (Intel Xeon).", "Our DFT code, r²SCAN single point with band energies, 2 runs (12 atoms, 100 k-points): 9 s (bands at 31 k-points) and 12 s (bands at 152 k-points) on 16 vCPUs (Intel Xeon).", "Our DFT code, r²SCAN single point with band energies (12 atoms, 100 k-points, bands at 10 k-points): 15 s on 4 vCPUs (Intel Xeon).", "Our DFT code, r²SCAN+SOC single point with band energies, 2 runs (12 atoms, 48 k-points): 13 s (bands at 11 k-points) and 17 s (with a search for the band edges over many further k-points) on 16 vCPUs (Intel Xeon).", "Together these used 24 vCPU-minutes."]}}